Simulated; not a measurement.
{"formula": "Sc2PtSn2", "space_group": "C2/m", "property": "relaxed structure and formation energy", "method": {"name": "r²SCAN", "program": "dft", "known_error": "On alloys and other crystals with few anions or none in our tests, it missed measured formation enthalpies by 0.05 eV per atom and volumes by 1.5% on average. Its competing phases and elements may have used any of our builds. Put on one zero, their energies agreed within 0.13 meV per atom in nine of ten, but about one magnetic run in fifty ended in another state."}, "notes": ["The values with spin–orbit coupling rest on a further run, with no atom moved. All the others leave it out.", "The hull is built from a list of measured and predicted phases of these elements, in the same method. Most of those were relaxed by a learned potential and then loosely by DFT, which in a few left the potential's cell as it was.", "In our tests the cohesive energies of 22 transition metals missed by 0.4 eV per atom on average, and a compound carries its elements' errors in proportion.", "The states at the Fermi level are averaged over about 0.1 eV.", "A label such as Sc1 counts that element's sites, in the structure's order.", "The formation energy is relative to hcp Sc (ferromagnetic in r²SCAN, unlike the real metal; the moments lower that metal by about 40 meV per Sc atom), fcc Pt and grey Sn.", "Our list of phases has no other structure of this formula, so none was compared.", "r²SCAN puts grey tin, the reference for Sn, about 0.1 eV per atom too far below white tin, the metal (against the real difference in Mehl et al., arXiv:2010.07168). So a metal's formation energy can be about 0.1 eV too high for each Sn atom, as our fit to measured intermetallics also finds, with a wide scatter. That changes its energy above the hull only where elemental Sn is a competing phase."], "values": {"formation_energy_eV_per_atom": -0.855, "energy_above_hull_meV_per_atom": 88, "cohesive_energy_eV_per_atom": 4.91, "band_gap_eV": 0.0, "states_at_fermi_level_per_eV_per_atom": 0.67, "unenhanced_sommerfeld_coefficient_mJ_per_K2_per_mol_of_atoms": 1.58, "density_g_per_cm3": 8.02, "volume_Å3_per_atom": 21.63, "magnetic_order": "none", "formation_energy_with_spin_orbit_eV_per_atom": -0.849, "band_gap_with_spin_orbit_eV": 0.0, "states_at_fermi_level_with_spin_orbit_per_eV_per_atom": 0.66, "dimensions_of_bonding": 3, "is_polar": false, "nearest_neighbours_Å": {"Pt–Sn": 2.65, "Sc–Pt": 2.85}, "neighbours": {"Sc1": "3 Pt (1 at 2.90 and 2 at 3.17 Å), 7 Sn at 3.00 to 3.41 Å and 1 Sc at 3.38 Å", "Sc2": "2 Pt at 2.85 Å, 6 Sn (1 at 2.94, 2 at 3.13 and 3 at 3.15 Å) and 2 Sc at 3.38 and 3.53 Å", "Pt": "4 Sn (2 at 2.65, 1 at 2.68 and 1 at 2.79 Å) and 5 Sc (2 at 2.85, 1 at 2.90 and 2 at 3.17 Å)", "Sn1": "3 Pt (2 at 2.65 and 1 at 2.79 Å), 1 Sn at 2.88 Å and 6 Sc (3 at 3.15, 2 at 3.25 and 1 at 3.41 Å)", "Sn2": "1 Pt at 2.68 Å, 1 Sn at 2.91 Å and 7 Sc at 2.94 to 3.15 Å"}, "lowest_mixture_of_other_formulas": [{"formula": "ScPtSn", "space_group": "F-43m", "share_of_atoms": 0.6, "formation_energy_eV_per_atom": -1.107, "structure_is_from": "OQMD"}, {"formula": "ScSn", "space_group": "I4_1/amd", "share_of_atoms": 0.4, "formation_energy_eV_per_atom": -0.695, "structure_is_by_analogy": true}], "energy_above_that_mixture_meV_per_atom": 88}, "structure": {"cell": {"a": 10.471, "b": 4.291, "c": 10.64, "beta": 115.18}, "sites": [["Sc", "4i", -0.011, 0, 0.3187], ["Sc", "4i", 0.1768, 0, 0.1268], ["Pt", "4i", 0.2898, 0, 0.685], ["Sn", "4i", 0.3489, 0, 0.4525], ["Sn", "4i", 0.4492, 0, 0.1078]], "relaxed_in": "r²SCAN", "before_relaxation": {"source": "a guess, made by putting other elements into a structure that a learned potential had relaxed, and scaling its cell", "space_group": "C2/m", "cell": {"a": 10.666, "b": 4.401, "c": 10.278, "beta": 117.08}, "sites": [["Sc", "4i", 0.0024, 0, 0.322], ["Sc", "4i", 0.1832, 0, 0.1039], ["Pt", "4i", 0.2763, 0, 0.657], ["Sn", "4i", 0.3644, 0, 0.4408], ["Sn", "4i", 0.4738, 0, 0.1127]]}}, "notes_on_the_results": {"notes": ["DFT reaches this structure both by itself and after a learned potential has taken the relaxation's first steps. No distortion of lower symmetry was looked for, except any that an order of spins or orbitals brings, so the crystal may be unstable against one.", "The ScPtSn in the mixture lies 28 meV per atom below a measured form, which is in space group P-62c (COD 7222598).", "No lower state came from starting with parallel or opposed spins. The first, coarse run had moments, which died in the relaxation."]}, "run_times": {"relaxation_and_ground_state": ["The learned potential PET-MAD, first guess at the structure, which DFT may not use (10 atoms): 11 s on 4 vCPUs (Intel Xeon).", "r²SCAN single point, 4 runs (10 atoms): from 12 s (192 k-points, light settings) to 25 s (60 k-points, spin-polarised) on 4 vCPUs (AMD EPYC), summing to 69 s.", "r²SCAN single point, 9 runs: from 9 s (10 atoms, 192 k-points, spin-polarised, light settings) to 28 s (20 atoms, 96 k-points, spin-polarised, light settings) on 16 vCPUs (AMD EPYC), summing to 2.5 min.", "r²SCAN relaxation, 4 runs (10 atoms, spin-polarised): from 22 s (100 k-points, 8 steps) to 38 s (200 k-points, 6 steps) on 16 vCPUs (AMD EPYC), summing to 2.0 min.", "r²SCAN single point with band energies (10 atoms, 240 k-points, bands at 283 k-points): 20 s on 16 vCPUs (AMD EPYC).", "r²SCAN single point with density of states (10 atoms, 98 k-points, 784-point k-mesh for the density of states): 17 s on 16 vCPUs (AMD EPYC).", "r²SCAN+SOC single point with density of states (10 atoms, 98 k-points, 784-point k-mesh for the density of states): 47 s on 16 vCPUs (AMD EPYC).", "Together these used 99 vCPU-minutes."]}}